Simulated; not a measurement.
{"formula": "C6H8FeKN3O10", "space_group": "P2/c", "property": "altermagnetism and spin splitting", "method": {"name": "r²SCAN+U+rVV10 (U = 2.5 eV on Fe)", "program": "dft", "known_error": "Its classing of a given order agreed with a second analysis for all 137 antiferromagnets in our tests, so it is as sure as the calculated order and structure."}, "notes": ["The remaining notes are on the crystal's structure and ground state.", "In our tests on oxides, the gap in r²SCAN with a U missed measured ones by 0.5 eV on average, and was about as often too wide as too narrow.", "r²SCAN+U+rVV10 can choose the wrong magnetic order, or give one to a crystal that really has none."], "structure": {"cell": {"a": 6.964, "b": 8.782, "c": 10.101, "beta": 106.57}, "sites": [["K", "2e", 0, 0.06, 0.25], ["Fe", "2f", 0.5, 0.929, 0.25], ["C", "2f", 0.5, 0.2176, 0.25], ["C", "2f", 0.5, 0.3892, 0.25], ["C", "4g", 0.2844, 0.2952, 0.8973], ["C", "4g", 0.3972, 0.39, 0.8189], ["O", "4g", 0.1123, 0.288, 0.4363], ["O", "4g", 0.1982, 0.3631, 0.971], ["O", "4g", 0.2459, 0.0461, 0.5782], ["O", "4g", 0.2941, 0.1526, 0.8776], ["O", "4g", 0.4007, 0.149, 0.3178], ["N", "2f", 0.5, 0.6905, 0.25], ["N", "4g", 0.3911, 0.4598, 0.3212], ["H", "4g", 0.007, 0.3359, 0.468], ["H", "4g", 0.1963, 0.3646, 0.4107], ["H", "4g", 0.2053, 0.1426, 0.525], ["H", "4g", 0.2686, 0.03, 0.013]], "relaxed_in": "r²SCAN+U+rVV10 (U = 2.5 eV on Fe)", "starting_structure": "a measured one from the Crystallography Open Database"}, "values": {"is_altermagnet": false, "largest_spin_moment_within_a_sphere_μB": 3.58}, "ground_state": {"method": "r²SCAN+U+rVV10", "program": "dft", "energy_above_hull_meV_per_atom": 115, "magnetic_order": "antiferromagnetic"}, "notes_on_the_results": {"notes": ["In the calculated order, spins are parallel out to 5.20 Å, and opposed in all of the Fe–Fe pairs at 6.96 Å and in all at 7.45 Å. The real crystal's pattern can be another.", "It isn't an altermagnet, since a translation takes one spin's atoms to the other's, which makes the two spins' bands the same at every k-point. None of the orders that were searched is one."]}}